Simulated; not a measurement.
{"formula": "U3O8(OH)2", "space_group": "P-1", "property": "barrier to an ion's migration", "of": {"ion": "H", "charge": 1, "mechanism": "vacancy", "path": "the easiest"}, "method": {"name": "r²SCAN in a supercell, on paths from nudged elastic bands in the learned potential PET-OMat", "program": "The DFT code, with UPET 0.3.1 and ASE 3.30 for the paths", "known_error": ""}, "notes": ["The barrier is the least energy, above the lowest form of one isolated vacancy, at which the hops that were found join into an endless path. The energy to make the vacancy, its binding to other defects, and zero-point motion are left out.", "The potential's own figures and the size corrections come from structures that the learned potential PET-OMat relaxed and DFT didn't. The potential was trained on PBE, and has no notion of charge.", "Each energy has its own size correction, for the strain between the defect and its periodic copies, which the potential finds in a cell of 300 atoms.", "For such a defect a potential can be much farther from DFT than for a simple ion in a salt.", "The search follows a limited number of forms and hops, and can miss a lower path.", "Fixed settings of the search for hops, unless a run says otherwise: BFGS relaxes the defect's forms to 0.015 eV/Å or for 150 steps, whichever comes first. Each hop is first relaxed halfway along, in up to 5 of the roomiest ways past the atoms in between. Only hops that may bear on a barrier, and a few more, get a band, by one of those ways. Another way gets one only if its middle lies below that band's top, so a lower way can be missed. A band starts with 5 to 9 images between its ends, and has springs of 1 eV/Å² and the improved tangent. FIRE moves it to 0.3 eV/Å or for 25 steps, and then, with its top image climbing and looser limits for the others, to 0.04 eV/Å or for 80 steps. A band that passes a resting place is split there. A top image that hasn't settled is then moved on its own, by BFGS. A hop is given up if its ends relax to other places, if over 0.12 eV/Å is left on its top image, or if an atom jumps over 2.2 Å between images. In a larger cell BFGS relaxes each form and saddle to 0.01 eV/Å or for 110 steps, with a saddle kept from moving along its unstable mode, or along its band if none is found. It counts as lost there if its fastest atom's distance to one of its 4 nearest neighbours changes by over 0.3 Å. Any band still running 120 minutes into the search is stopped, and so is any relaxation at 180 minutes.", "Fixed settings of the denser bands in PET-OMat: up to 12 hops that still have no saddle, and may decide the easiest path or the barrier that was asked for, get such bands from two starts, and keep the lower. Those have 7 to 35 images between their ends, whatever number the run has set, and springs of 5 eV/Å². FIRE moves them whole for up to 250 steps, and only then do their top images climb, by BFGS. They are given up 220 minutes into the search, and in this potential the search's other two limits on time are 180 minutes longer than usual.", "Fixed settings of DFT's correction of a hop: it takes up to 10 quasi-Newton steps, which start from the potential's force constants and move no atom over 0.2 Å. They end once the next is predicted to change the energy by under 0.02 eV, or 0.06 after the last that is allowed, and that change is added. A saddle whose first forces reach 0.15 eV/Å (rms) is also tested by a step off it, if any step is left.", "The values leave out spin–orbit coupling.", "The remaining notes are on the crystal's structure and ground state.", "Where empty 5f levels set the gap, that in r²SCAN can be far narrower than a hybrid functional's, and we haven't tested it against measurement.", "With spin–orbit coupling a gap in r²SCAN is usually too narrow, so it needn't be nearer the real one than the gap without."], "caution": "Some of these results are doubtful; see the notes after them.", "structure": {"cell": {"a": 5.53, "b": 5.856, "c": 7.463, "alpha": 74.6, "beta": 72.29, "gamma": 73.58}, "sites": [["U", "1a", 0, 0, 0], ["U", "2i", 0.4487, 0.5616, 0.249], ["O", "2i", 0.0994, 0.9324, 0.2277], ["O", "2i", 0.2124, 0.3776, 0.3385], ["O", "2i", 0.3033, 0.6879, 0.9585], ["O", "2i", 0.3048, 0.6795, 0.5474], ["O", "2i", 0.3084, 0.2427, 0.851], ["H", "2i", 0.116, 0.7024, 0.5918]], "relaxed_in": "r²SCAN", "starting_structure": "a calculated one from the Materials Project"}, "values": {"barrier_eV": 1.25, "path_crosses_the_crystal": "along b", "hops_calculated_in_DFT": [{"between": "two H sites", "length_Å": 3.42, "saddle_above_the_lowest_form_eV": 1.25}], "neighbours_of_the_moving_ion": {"at_the_limiting_saddle": "2 O at 1.16 to 1.36 Å", "nearest_other_atom_there": "U at 2.39 Å", "nearest_O_there_had_they_not_moved": "1.37 to 1.52 Å", "nearest_O_when_it_is_on_its_lattice_site": "1 at 0.98 Å"}, "size_correction_in_the_barrier_eV": -0.01, "by_the_learned_potential_alone": {"barrier_eV": 1.02, "energies_along_the_limiting_hop_without_size_correction_eV": [0.0, 0.15, 1.03, 0.74, 0.59, 0.6, 0.86, 0.1, 0.01], "limiting_hop_bows_by_Å": 1.0}}, "ground_state": {"method": "r²SCAN", "program": "dft", "energy_above_hull_meV_per_atom": 0, "magnetic_order": "none"}, "notes_on_the_results": {"notes": ["The supercell has 60 atoms and repeats every 9.5 Å, with the crystal's lattice held. The vacancy is made by removing H⁺, against a uniform background charge. That sets only the whole cell's charge, and a real vacancy may take another.", "For the vacancy, DFT's energy is that of a structure which the potential relaxed and DFT didn't, since DFT's forces on it were already small. The path also needs 1 other kind of hop, with a lower saddle, which this calculation left to the potential.", "In the potential, and before any correction for the cell's size, the limiting hop has a resting place on the way, 0.43 eV below the saddle.", "The vacancy and the saddle were both started with a spin, and ended with none.", "On the potential's vacancy and saddle, r²SCAN found forces of 0.11 eV/Å (rms). Relaxing the saddle in r²SCAN moved atoms by up to 0.06 Å. That took 1 step for the saddle.", "Of 7 candidate hops, the potential has a finished band for each. With no correction for the cell's size, it has the limiting hop's top at 1.03 eV. The lowest hops that this calculation left to the potential are one of 3.70 Å along [121], with its top at 0.70 eV; one of 5.86 Å, at 1.34 eV; one of 5.86 Å along b, at 1.52 eV.", "By the potential alone, on structures that it relaxed and with its size corrections, joining hops into one network in the ab plane takes 0.48 eV more than its own easiest path.", "Joining hops into one network in all three directions takes 2.09 eV, by a calculation that rests partly on structures which only the potential relaxed. The search tries no hop longer than 6.3 Å, and the 2.09 eV hop is nearly that long, so it may have missed a lower path.", "In the supercell the potential has 1.03 eV for the saddle that limits its own easiest path, and on the same structures, with no atom moved, a second potential, MACE-MPA-0, has 0.94 eV.", "The remaining notes are on the crystal's structure and ground state.", "Only estimates put some other structures of this formula higher, so one may still be lower. They rest on stored DFT results in the DFT code's r²SCAN+rVV10, shifted by a fit to the scale of the DFT code's r²SCAN. Only the shift depends on structures that a learned potential relaxed."]}, "run_times": {"this_property": ["The learned potential PET-OMat, relaxations and nudged elastic bands for a vacancy's hops, then single points of the smaller cell in MACE-MPA-0 (59 atoms, at least 7 paths, minima and saddles relaxed again with 299 atoms): 68 min on 16 vCPUs (AMD EPYC).", "The learned potential PET-OMat, finite-difference Hessian to precondition DFT's steps, 2 runs (59 atoms): 33 to 34 s each on 4 vCPUs (Intel Xeon).", "r²SCAN single point, 3 runs (59 atoms, 1 k-point, spin-polarised, charged cell): 31 to 36 s each on 4 vCPUs (AMD EPYC), summing to 1.7 min.", "Together these used 18 vCPU-hours."]}}